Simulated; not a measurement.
{"formula": "Ca4Al2Si2O11", "space_group": "C2", "property": "surface energy and band edges", "of": {"face": "(3 1 -1)", "terminations": ["half a plane of O, with 2 O at 1.06 Å beneath it as cut", "half a plane of O, with CaO2 at 1.14 Å beneath it as cut"]}, "method": {"name": "r²SCAN on a slab, with HSE06 for the band edges that are marked so", "program": "dft", "known_error": "We haven't tested such a face's values against measurement."}, "notes": ["The cut leaves half of one plane on each side, and a face that ends in a whole plane can have very different values.", "The slab's two sides differ, so its energy and stress are their means, and any pair of numbers is in the order of the terminations.", "The slab is bare and stoichiometric. A learned potential (PET-OMat) chose its cut and starting positions, from which r²SCAN relaxed it, with its middle held. A reconstruction may have been missed.", "The remaining notes are on the crystal's structure and ground state.", "The gap in r²SCAN is typically 20 to 30% too narrow, by our tests."], "caution": "Some of these results are doubtful; see the notes after them.", "structure": {"cell": {"a": 9.146, "b": 5.206, "c": 9.125, "beta": 109.52}, "sites": [["Ca", "2a", 0, 0, 0], ["Ca", "2b", 0, 0.5685, 0.5], ["Ca", "4c", 0.2382, 0.5061, 0.2215], ["Al", "4c", 0.1277, 0.507, 0.8793], ["Si", "4c", 0.1095, 0.0157, 0.3389], ["O", "2a", 0, 0.5334, 0], ["O", "4c", 0.0163, 0.7931, 0.7535], ["O", "4c", 0.0203, 0.2893, 0.2812], ["O", "4c", 0.1662, 0.9541, 0.5193], ["O", "4c", 0.2249, 0.2251, 0.9906], ["O", "4c", 0.2483, 0.9957, 0.2622]], "relaxed_in": "r²SCAN", "starting_structure": "a calculated one from the Materials Cloud three-dimensional crystals database, as copied in the data set Massive Atomic Diversity", "slab": {"atoms": 114, "thickness_A": 15.8, "surface_cell": {"a": 9.05, "b": 9.11, "gamma": 109.3}}}, "values": {"mean_surface_energy_J_per_m2": 1.2, "ionisation_energy_eV": null, "electron_affinity_eV": null, "mean_tensile_surface_stress_averaged_over_directions_N_per_m": 2.0, "outer_atoms_move_out_from_slab_middle_A": [{"O": {"least": -0.17, "greatest": 0.13}}, {"O": {"least": -0.12, "greatest": 0.24}}]}, "ground_state": {"method": "r²SCAN", "program": "dft", "energy_above_hull_meV_per_atom": 34, "magnetic_order": "none"}, "notes_on_the_results": {"notes": ["Once relaxed, the slab seems to have an electric field inside, which tilts its levels from one face to the other. So its levels are unreliable, and aren't given as values.", "Relaxing moves Ca atoms by up to 1.8 Å, so the values are of a face that has rearranged, and may no longer end as it was cut.", "The surface energy isn't converged with thickness: a thinner slab gives 1.3 J/m².", "The cut breaks 24.4 Ca–O (2.37 to 2.87 Å) and 7.7 Al–O (1.86 to 1.98 Å) bonds per nm², besides 2.6 Ca–O (3.17 Å) contacts, for the two new faces together.", "Another cut of this face gives 1.18 J/m², as the mean of its two sides."]}, "run_times": {"this_property": ["The learned potential PET-OMat, first guess at the structure, which DFT may not use (19 atoms): 9 s on 4 vCPUs (Intel Xeon).", "The learned potential PET-OMat, screening and relaxations of candidate slabs, 4 runs (at most 128 atoms): from 2.0 min (1 face) to 12 min (15 faces) on 16 vCPUs (AMD EPYC), summing to 24 min.", "r²SCAN single point, 23 runs: from 13 s (57 atoms, 6 k-points, cell with vacuum) to 4.7 min (95 atoms, 66 k-points, cell with vacuum) on 16 vCPUs, summing to 34 min.", "r²SCAN single point, 5 runs: from 16 s (19 atoms, 72 k-points) to 2.9 min (57 atoms, 12 k-points, cell with vacuum) on 4 vCPUs, summing to 4.7 min.", "r²SCAN single point, 2 runs (cell with vacuum): 40 s (114 atoms, 6 k-points) and 47 s (76 atoms, 9 k-points) on 16 vCPUs (AMD EPYC).", "r²SCAN relaxation in a fixed cell (114 atoms, 4 k-points, cell with vacuum, 12 steps): 2.0 min on 16 vCPUs (AMD EPYC).", "r²SCAN relaxation in a fixed cell, 2 runs (cell with vacuum, 6 steps): 66 s (57 atoms, 8 k-points) and 75 s (76 atoms, 4 k-points) on 4 vCPUs (AMD EPYC).", "r²SCAN relaxation in a fixed cell, 7 runs (cell with vacuum): from 27 s (57 atoms, 8 k-points, 7 steps) to 2.7 min (190 atoms, 4 k-points, 8 steps) on 16 vCPUs (AMD EPYC), summing to 7.7 min.", "r²SCAN single point with band energies, 5 runs (cell with vacuum): from 95 s (95 atoms, 12 k-points, bands at 18 k-points) to 5.5 min (190 atoms, 6 k-points, bands at 14 k-points) on 16 vCPUs (AMD EPYC), summing to 14 min.", "r²SCAN single point with band energies, 2 runs (19 atoms, bands at 1 k-point): 9 s (24 k-points) and 9 s (32 k-points) on 4 vCPUs (AMD EPYC).", "HSE06 single point with band energies (19 atoms, 24 k-points, bands at 1 k-point): 22 s on 16 vCPUs (AMD EPYC).", "HSE06 single point, 5 runs (cell with vacuum): from 64 s (57 atoms, 6 k-points) to 2.7 min (114 atoms, 4 k-points) on 16 vCPUs (AMD EPYC), summing to 7.7 min.", "Together these used 25 vCPU-hours.", "These runs were for 7 cuts of its faces together."]}}